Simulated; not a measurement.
{"formula": "PbTiO3", "space_group": "P4mm", "property": "relaxed structure and ground state", "method": {"name": "RPBE", "program": "dft", "in_general": "The crystal is relaxed with density functional theory in a plane-wave PAW code, using RPBE, a GGA functional, with spin. DFT starts from a learned potential's guess (PET-MAD or PET-OMat) where that lies near the starting structure, and from the starting structure too where the guess goes far. A few collinear magnetic orders are tried wherever a moment survives, and the relaxation keeps the starting symmetry unless such an order lowers it. All this is at 0 K, for perfectly ordered crystals, without zero-point energy, spin–orbit coupling, a Hubbard U or long-range dispersion forces.", "caveats": ["Spin–orbit coupling, which is left out, may narrow this gap. In our tests on 186 insulators with lead, pooled over methods from PBE and r²SCAN to hybrids and G₀W₀, it took 0.3 eV off the gap in the median, and up to 1.4."]}, "values": {"volume_Å3_per_atom": 15.0, "density_g_per_cm3": 6.71, "formation_energy_eV_per_atom": -2.176, "band_gap_eV": 2.15, "least_direct_gap_eV": 2.94, "magnetic_order": "none"}, "structure": {"cell": {"a": 3.867, "c": 5.016}, "sites": [["Pb", "1a", 0, 0, 0], ["Ti", "1b", 0.5, 0.5, 0.4261], ["O", "1b", 0.5, 0.5, 0.7713], ["O", "2c", 0.5, 0, 0.3111]], "relaxed_in": "RPBE", "starting_structure": "a measured one from the Crystallography Open Database", "before_relaxation": {"space_group": "P4mm", "cell": {"a": 3.899, "c": 4.15}, "sites": [["Pb", "1a", 0, 0, 0], ["Ti", "1b", 0.5, 0.5, 0.4618], ["O", "1b", 0.5, 0.5, 0.887], ["O", "2c", 0.5, 0, 0.385]]}}, "measured": ["Measured at 298 K: a = 3.899 Å and c = 4.150 Å (Yoshiasa et al., Acta Crystallographica B, 2016; COD 2107521). The relaxed volume is 18.9% larger. In the measured cell, the relaxed fractional coordinates put every atom within 0.25 Å of its measured place."], "notes_on_the_results": {"notes": ["Relaxed PbTiO₃: space group P4mm, 5 atoms in the primitive cell, 15.00 Å³ per atom, 6.71 g/cm³", "Neighbours: Pb has 8 O (4 at 2.48 and 4 at 2.97 Å). Ti has 5 O (1 at 1.73 and 4 at 2.02 Å) [TiO₅ square pyramid]. O1 has 1 Ti at 1.73 Å and 4 Pb at 2.97 Å. O2 has 2 Ti at 2.02 Å (147° apart) and 2 Pb at 2.48 Å. The shortest Pb–Ti distance is 3.47 Å, Pb–Pb 3.87 Å and Ti–Ti 3.87 Å.", "The strongest bonds, judged by their lengths, form layers, but the longer bonds between those, of which the shortest is Pb–O at 2.97 Å, add up to enough for the network to count as three-dimensional. They wouldn't if all were about 0.1 Å longer, so calling it three-dimensional says little about how firmly the layers hold.", "DFT ends in this structure from a learned potential's guess, which lay near the starting structure.", "Formation energy: −2.176 eV per atom, from fcc Pb (space group Fm-3m), hcp Ti (space group P6_3/mmc) and O₂ molecules.", "Magnetism: no moments survive from a start with parallel spins.", "Band gap (RPBE): 2.15 eV, indirect, from X to Z. The least direct gap is 2.94 eV, at X. Spin–orbit coupling, which is left out, may narrow this gap. In our tests on 186 insulators with lead, pooled over methods from PBE and r²SCAN to hybrids and G₀W₀, it took 0.3 eV off the gap in the median, and up to 1.4."]}, "run_times": {"this_calculation": ["RPBE single point (5 atoms, 150 k-points, spin-polarised): 8 s on 4 vCPUs (Intel Xeon).", "RPBE relaxation, 3 runs (5 atoms): from 3 s (108 k-points, 2 steps) to 9 s (150 k-points, 10 steps) on 4 vCPUs, summing to 20 s.", "RPBE single point with band energies, 2 runs (5 atoms, 108 k-points): 5 s (bands at 24 k-points) and 6 s (bands at 95 k-points) on 4 vCPUs (Intel Xeon).", "Together these used 2.6 vCPU-minutes."]}}